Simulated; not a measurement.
{"formula": "FeIr3Al4", "space_group": "P4/mmm", "property": "relaxed structure and formation energy", "method": {"name": "r²SCAN", "program": "our DFT code", "known_error": "On alloys and other crystals with few anions or none in our tests, it missed measured formation enthalpies by 0.05 eV per atom and volumes by 1.5% on average. Its competing phases and elements may have used one too. Put on one zero, their energies agreed within 0.13 meV per atom in nine of ten, but about one magnetic run in fifty ended in another state."}, "notes": ["A learned potential took the relaxation's first steps, and DFT finished it. No distortion of lower symmetry was looked for, except any that an order of spins or orbitals brings, so the crystal may be unstable against one.", "The values with spin–orbit coupling rest on a further run, with no atom moved. All the others leave it out. In our tests on six compounds, our DFT code and VASP differed by 0.01 eV per atom on average in the coupling's effect on the formation energy.", "The hull is built from a list of measured and predicted phases of these elements, in the same method. Most of those were relaxed by a learned potential and then loosely by DFT, which in a few left the potential's cell as it was.", "In our tests the cohesive energies of 22 transition metals missed by 0.4 eV per atom on average, and a compound carries its elements' errors in proportion.", "The states at the Fermi level are averaged over about 0.1 eV.", "A label such as Ir1 counts that element's sites, in the structure's order.", "The formation energy is relative to ferromagnetic bcc Fe, fcc Ir and fcc Al.", "r²SCAN puts the magnetic metals Cr, Fe and Co too low in energy beside many of their compounds, so one that has been made can seem unstable, most of all where that element is among its competing phases. In our tests, the formation energies of CoSb, Co₂P, Zr₂Co, HfCo₂, FeGe, FeSi and Cr₃Si lay about 0.1 to 0.2 eV per atom above measured ones, but those of Pt's alloys with Cr or Fe (CrPt₃, FePt, FePt₃ and Fe₃Pt) lay about as far below."], "structure": {"cell": {"a": 2.953, "c": 11.839}, "sites": [["Fe", "1a", 0, 0, 0], ["Ir", "1b", 0, 0, 0.5], ["Ir", "2g", 0, 0, 0.2446], ["Al", "2h", 0.5, 0.5, 0.112], ["Al", "2h", 0.5, 0.5, 0.3709]], "relaxed_in": "r²SCAN", "before_relaxation": {"source": "a calculated one from the Alexandria database", "space_group": "P4/mmm", "cell": {"a": 2.974, "c": 11.961}, "sites": [["Fe", "1a", 0, 0, 0], ["Ir", "1b", 0, 0, 0.5], ["Ir", "2g", 0, 0, 0.245], ["Al", "2h", 0.5, 0.5, 0.1115], ["Al", "2h", 0.5, 0.5, 0.3703]]}}, "values": {"formation_energy_eV_per_atom": -0.844, "energy_above_hull_meV_per_atom": 26, "cohesive_energy_eV_per_atom": 5.89, "band_gap_eV": 0.0, "states_at_fermi_level_per_eV_per_atom": 0.21, "unenhanced_sommerfeld_coefficient_mJ_per_K2_per_mol_of_atoms": 0.49, "density_g_per_cm3": 11.91, "volume_Å3_per_atom": 12.9, "magnetic_order": "none", "formation_energy_with_spin_orbit_eV_per_atom": -0.824, "band_gap_with_spin_orbit_eV": 0.0, "states_at_fermi_level_with_spin_orbit_per_eV_per_atom": 0.21, "dimensions_of_bonding": 3, "is_polar": false, "nearest_neighbours_Å": {"Fe–Al": 2.47, "Ir–Al": 2.57}, "neighbours": {"Fe": "8 Al at 2.47 Å and 2 Ir at 2.90 Å", "Ir1": "8 Al at 2.59 Å and 6 Ir (4 at 2.95 and 2 at 3.02 Å)", "Ir2": "8 Al (4 at 2.57 and 4 at 2.61 Å), 1 Fe at 2.90 Å and 5 Ir (4 at 2.95 and 1 at 3.02 Å)", "Al1": "4 Fe at 2.47 Å, 4 Ir at 2.61 Å and 5 Al (1 at 2.65 and 4 at 2.95 Å)", "Al2": "8 Ir (4 at 2.57 and 4 at 2.59 Å) and 4 Al at 2.95 Å"}, "shortest_distances_of_other_pairs_Å": {"Fe–Fe": 2.95}, "lowest_mixture_of_other_formulas": [{"formula": "FeIr5Al6", "space_group": "Cmmm", "share_of_atoms": 0.833, "formation_energy_eV_per_atom": -0.933, "structure_is_from": "Alexandria"}, {"formula": "Fe2Al", "space_group": "P-3m1", "share_of_atoms": 0.083, "formation_energy_eV_per_atom": -0.227, "structure_is_from": "Alexandria"}, {"formula": "IrAl2", "space_group": "Cmcm", "share_of_atoms": 0.083, "formation_energy_eV_per_atom": -0.881, "structure_is_by_analogy": true}], "energy_above_that_mixture_meV_per_atom": 26}, "notes_on_the_results": {"notes": ["Another structure of this formula, one built by analogy with a form of RhIr₃Al₄, in space group I4/mmm, lies 18 meV per atom below the crystal. That structure has a formation energy of −0.863 eV per atom and 12.9 Å³ per atom, and is listed with 8 atoms in its primitive cell. On its own mesh of k-points, that structure's gap is zero in r²SCAN.", "The relaxed crystal is itself among the listed phases, one from Alexandria.", "This is the lowest state found from 12 collinear starts. With the two compared states relaxed and with the full k-points, this state lies 108 meV per Fe below parallel spins."]}, "run_times": {"relaxation_and_ground_state": ["The learned potential PET-OMat, first guess at the structure, which DFT may not use (8 atoms): 10 s on 4 vCPUs (AMD EPYC).", "Our DFT code, r²SCAN single point, 16 runs: from 6 s (8 atoms, 484 k-points, light settings) to 66 s (16 atoms, 256 k-points, spin-polarised, light settings) on 4 vCPUs, summing to 6.3 min.", "Our DFT code, r²SCAN single point, 3 runs (spin-polarised): from 12 s (16 atoms, 256 k-points, light settings) to 70 s (16 atoms, 400 k-points) on 16 vCPUs, summing to 1.8 min.", "Our DFT code, r²SCAN single point (32 atoms, 128 k-points, spin-polarised, light settings): 4 s on one H100 GPU.", "Our DFT code, r²SCAN relaxation, 5 runs (spin-polarised): from 17 s to 91 s (both of those: 8 atoms, 392 k-points, 6 steps) on 4 vCPUs, summing to 3.4 min.", "Our DFT code, r²SCAN single point with band energies (8 atoms, 484 k-points, bands at 207 k-points): 8 s on 16 vCPUs (AMD EPYC).", "Our DFT code, r²SCAN single point with density of states (8 atoms, 200 k-points, 1,600-point k-mesh for the density of states): 46 s on 4 vCPUs (Intel Xeon).", "Our DFT code, r²SCAN+SOC single point with density of states (8 atoms, 200 k-points, 1,600-point k-mesh for the density of states): 3 s on one H100 GPU.", "Together these used 73 vCPU-minutes and 7 s of an H100."]}}